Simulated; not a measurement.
{"formula": "Hf4MoZn3", "space_group": "P4/mmm", "property": "electric field gradients and quadrupole couplings", "method": {"name": "r²SCAN", "program": "dft", "known_error": "In our tests on 74 crystals, 83 quadrupole couplings of various elements lay typically 10% from the measured ones, and within 25% four times in five, though small ones can be far off."}, "notes": ["The gradients are for atoms at rest. Vzz is the tensor's principal value of largest size. A coupling is the size of eQVzz/h, for the isotope's tabulated quadrupole moment Q (Stone, IAEA, INDC(NDS)-0833, 2021). A site's number counts its element's sites in the structure's order.", "Spin–orbit coupling is left out, which can move the gradients at and beside Hf. In our tests it moved some heavy elements' by next to nothing, and Bi's in Bi₂Se₃ by over half."], "caution": "Some of these results are doubtful; see the notes after them.", "structure": {"cell": {"a": 3.337, "c": 12.901}, "sites": [["Hf", "2g", 0, 0, 0.1207], ["Hf", "2g", 0, 0, 0.3748], ["Mo", "1c", 0.5, 0.5, 0], ["Zn", "1d", 0.5, 0.5, 0.5], ["Zn", "2h", 0.5, 0.5, 0.2503]], "relaxed_in": "r²SCAN", "starting_structure": "a calculated one from the Alexandria database"}, "values": {"sites": {"Hf1": {"Vzz_1e21_V_per_m2": null}, "Hf2": {"Vzz_1e21_V_per_m2": 0.85, "asymmetry": 0.0, "isotope": "177Hf", "quadrupole_coupling_size_MHz": 69.1, "highest_NQR_line_MHz": 14.8}, "Mo": {"Vzz_1e21_V_per_m2": 11.1, "asymmetry": 0.0, "isotope": "95Mo", "quadrupole_coupling_size_MHz": 5.89, "highest_NQR_line_MHz": 1.77}, "Zn1": {"Vzz_1e21_V_per_m2": 0.05, "asymmetry": 0.0, "Vzz_axis": "along c", "isotope": "67Zn", "quadrupole_coupling_size_MHz": 0.146, "highest_NQR_line_MHz": 0.044}, "Zn2": {"Vzz_1e21_V_per_m2": -0.25, "asymmetry": 0.0, "Vzz_axis": "along c", "isotope": "67Zn", "quadrupole_coupling_size_MHz": 0.732, "highest_NQR_line_MHz": 0.22}}}, "ground_state": {"method": "r²SCAN", "program": "dft", "energy_above_hull_meV_per_atom": 11, "magnetic_order": "none"}, "notes_on_the_results": {"notes": ["In 10²¹ V/m², Vzz comes out as +0.41 (asymmetry 0.00) at Hf1. That isn't given as a value, since it changes much with the k-points.", "At Zn1, a coarser mesh of k-points changes the gradient by 15%.", "At Hf2 and Mo, a coarser mesh of k-points may change the gradient by up to a quarter, or by 0.04 × 10²¹ V/m² where it is small."]}, "run_times": {"this_property": ["r²SCAN single point with electric field gradients (8 atoms, 2,704 k-points): 23 s on 16 vCPUs (AMD EPYC).", "r²SCAN single point with electric field gradients (8 atoms, 1,350 k-points): 48 s on 4 vCPUs (AMD EPYC).", "Together these used 9.3 vCPU-minutes."]}}